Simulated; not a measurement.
{"formula": "Ba4AuAsO", "space_group": "Cmcm", "property": "magnetic moments under pressure", "method": {"name": "r²SCAN+rVV10, from cells of slightly less and more volume with the shape and atoms relaxed, at 0 K", "program": "dft", "known_error": "In our tests of r²SCAN on three strongly magnetic metals, the net moment's fall with pressure was within 12% of the measured one in two of them, but three times too small in YFe₂, and in 29 crystals whose d ln m/d ln V was 1 or more, another meta-GGA found no magnetic order in half, and typically differed by a factor of two in the rest."}, "notes": ["The values leave out spin–orbit coupling.", "The remaining notes are on the crystal's structure and ground state.", "r²SCAN+rVV10 can give a metal moments that are too large, or that the real one lacks, and can choose the wrong order."], "values": {"log_moment_slope_with_log_volume": 1.56, "hydrostatic_bulk_modulus_GPa": 39.9}, "structure": {"cell": {"a": 7.421, "b": 16.545, "c": 7.414}, "sites": [["Ba", "4c", 0, 0.0734, 0.25], ["Ba", "4c", 0, 0.4246, 0.25], ["Ba", "8d", 0.25, 0.25, 0], ["Au", "4c", 0, 0.6159, 0.25], ["As", "4c", 0, 0.8794, 0.25], ["O", "4c", 0, 0.2535, 0.25]], "relaxed_in": "r²SCAN+rVV10", "starting_structure": "a calculated one from the Alexandria database"}, "ground_state": {"method": "r²SCAN+rVV10", "program": "dft", "energy_above_hull_meV_per_atom": 54, "magnetic_order": "antiferromagnetic"}, "notes_on_the_results": {"notes": ["With 2% less and more volume (steps of 0.02 in ln V), and the shape and atoms relaxed, in the same magnetic order, the pressure changes by +0.83 and −0.76 GPa, which is a bulk modulus of 39.9 GPa. Each 1% of volume changes a by 0.35%, b by 0.31% and c by 0.34%.", "The integral of the spin density's size, which is 0.18 μB per atom, changes by −3.07% when squeezed and by +3.18% when stretched, so d ln m/d ln V is 1.56."]}, "run_times": {"this_property": ["r²SCAN+rVV10 relaxation in a fixed cell, 9 runs (28 atoms, 120 k-points, spin-polarised): from 72 s (4 steps) to 5.4 min (5 steps) on 16 vCPUs, summing to 29 min."]}}